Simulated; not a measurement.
{"formula": "Ca5Si2Bi2", "space_group": "Cmce", "property": "plasma frequency and Fermi velocity", "method": {"name": "r²SCAN+rVV10", "program": "The DFT code and BoltzTraP2 26.3.1", "known_error": "In our tests on 28 metals, its plasma frequencies missed the measured ones by 13% in the median and were mostly too high, most of all in the magnets Fe and FeSn, at 1.7 and 2.6 times the measured."}, "notes": ["BoltzTraP2 interpolated the bands from 272 irreducible k-points. The sums over the Fermi surface are at 300 K, without spin–orbit coupling. The plasma frequency is Drude's, unscreened. All electrons are taken to have one mean free path λ, which isn't calculated. Correlations that make electrons heavier are left out.", "These are the figures of the magnetic order that is given, and can change much with that order."], "values": {"plasma_frequency_eV": 0.76, "rms_fermi_velocity_1e5_m_per_s": 1.15, "resistivity_times_mean_free_path_1e-16_ohm_m2": 115, "lowest_plasma_frequency_eV": 0.55, "highest_plasma_frequency_eV": 0.86, "resistivity_times_mean_free_path_along_best_axis_1e-16_ohm_m2": 88.9, "resistivity_times_mean_free_path_along_worst_axis_1e-16_ohm_m2": 201}, "structure": {"cell": {"a": 15.919, "b": 8.143, "c": 8}, "sites": [["Ca", "4a", 0, 0, 0], ["Ca", "16g", 0.1337, 0.1761, 0.3267], ["Si", "8f", 0, 0.1024, 0.6051], ["Bi", "8d", 0.2046, 0, 0]], "relaxed_in": "r²SCAN+rVV10", "starting_structure": "a calculated one from the Alexandria database"}, "ground_state": {"method": "r²SCAN+rVV10", "program": "dft", "energy_above_hull_meV_per_atom": 104, "magnetic_order": "antiferromagnetic"}, "notes_on_the_results": {"notes": ["The plasma frequency is 0.86 eV along c, 0.82 along b and 0.55 along a, with a root mean square of 0.76. On their own k-mesh, these sums have 0.48 states per eV and atom at the Fermi level.", "The resistivity times λ is 88.9 × 10⁻¹⁶ Ω m² along c, 101 along b and 201 along a, with a harmonic mean of 115.", "The remaining notes are on the crystal's structure and ground state.", "Each spin is spread over several atoms or lies between them. The spin density's absolute value adds up to 1.31 μB per formula unit, and the moments within atomic spheres, without their signs, to 0.44. The state that counts as parallel spins has a net moment of 1.17 μB per formula unit. DFT often gives a metal weak moments that the real one lacks, so this one's may not be real.", "Spin–orbit coupling takes the ground state's density of states at the Fermi level from 0.48 to 0.63 per eV per atom. So large a change may come from a sharp peak, and is then unreliable. The coupling's change in the states at the Fermi level is only rough, above all near a band's edge, since its tetrahedra aren't corrected for the bands' curvature. The states vary steeply with energy near the Fermi level, so their average can be far from the density at that level itself."]}, "run_times": {"this_property": ["r²SCAN+rVV10 single point with band energies, 7 runs (36 atoms, 100 k-points, spin-polarised): from 5.0 min (bands at 22 k-points) to 16 min (bands at 320 k-points) on 16 vCPUs (Intel Xeon), summing to 65 min.", "BoltzTraP2, band interpolation and Boltzmann transport, 4 runs (36 atoms): from 3 s (22 bands, 22 irreducible k-points) to 6 s (24 bands, 272 irreducible k-points) on 16 vCPUs (AMD EPYC), summing to 17 s.", "Together these used 17 vCPU-hours."]}}